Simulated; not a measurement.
{"material": "amorphous Zn₇₄Ge₂₆ oxide", "nominal_atomic_percent": {"Ge": 11.5, "O": 55.75, "Zn": 32.74}, "how_its_cells_were_made": "The learned potential PET-MAD-S 1.6 cooled 6 melts of about 100 atoms (starting temperature 3100 to 3700 K) at 69 to 81 K/ps, with its pressure corrected to DFT's, to 45% of their starting temperature, and then to 300 K in a few ps. VASP, in r²SCAN+rVV10 without spin, then relaxed each glass's atoms and volume at 0 K. Springs kept the hot anions from pairing. So fast a quench leaves more disorder than a real glass has, and the composition may really crystallise or unmix.", "cell": "Number 2 of 5. One cell's values scatter about the glass's.", "atoms_in_the_cell": {"Ge": 12, "O": 57, "Zn": 33}, "structure": {"method": "A learned potential's quench, last relaxed in r²SCAN+rVV10 by our DFT code.", "cubic_cell_side_angstrom": 10.74, "positions_angstrom": {"Ge": [[8.74, 3.8, 9.93], [10.12, 0.86, 6.95], [8.13, 4.75, 4.58], [10.67, 8.34, 0.41], [6.67, 10.44, 10.47], [2.35, 3.26, 0.75], [2.69, 2.34, 5.12], [2.1, 5.12, 6.6], [0.6, 8.78, 5.96], [6.32, 9.75, 4.6], [5.52, 3.16, 0.42], [9.63, 8.81, 8.31]], "O": [[1.09, 2.46, 4.4], [10.38, 4.74, 2.27], [2.64, 3.37, 6.6], [9.42, 8.24, 9.92], [4.47, 5.99, 4.6], [7.58, 5.59, 6.01], [6.1, 9.95, 1.31], [8.21, 8.1, 7.63], [6.62, 10.57, 6.17], [6.36, 0.7, 3.84], [7.15, 3.39, 4.17], [3.9, 2.82, 3.96], [7.87, 5.95, 3.3], [7.39, 6.82, 0.49], [3.28, 1.14, 8.53], [5.2, 4.48, 1.59], [3.81, 2.29, 0.56], [5.32, 7.51, 2.21], [8.38, 3.84, 8.23], [0.33, 10.38, 3.41], [5.19, 3.68, 9.49], [3.14, 0.73, 5.6], [3.38, 5.99, 7.38], [2.45, 4.54, 1.93], [9.72, 4.25, 5.15], [9.96, 8.12, 5.12], [9.83, 2.5, 10.37], [0.15, 2.24, 7.65], [0.67, 5.11, 7.63], [4.68, 9.3, 4.12], [3.56, 9.41, 0.05], [8.27, 0.02, 0.33], [9.07, 1.82, 2.59], [6.01, 6.22, 8.13], [7.76, 9.3, 3.38], [2.17, 7.5, 2.47], [1.95, 3.9, 9.87], [0.39, 8.22, 7.64], [9.86, 7.76, 1.85], [7.42, 3.75, 0.38], [0.47, 10.01, 0.33], [1.08, 7.04, 10.73], [5.7, 0.93, 9.74], [1.72, 5.52, 4.94], [1.21, 2.02, 1.22], [6.49, 8.01, 5.4], [3.23, 0.1, 2.51], [9.62, 5.27, 10.34], [2.18, 8.53, 5.31], [9.04, 1.31, 5.69], [4.45, 8.84, 7.47], [9.52, 10.61, 8.36], [6.46, 9.02, 9.42], [0.59, 10.53, 6.26], [5.98, 2.82, 6.8], [4.16, 6.72, 10.29], [6.1, 1.93, 1.57]], "Zn": [[5.55, 6.19, 0.83], [9.75, 9.0, 3.37], [10.23, 1.26, 4.08], [7.13, 8.28, 1.76], [1.93, 2.53, 8.39], [2.84, 10.06, 4.26], [4.73, 1.35, 2.9], [7.67, 0.39, 2.31], [9.92, 3.93, 7.04], [4.4, 9.28, 2.06], [6.67, 4.5, 7.39], [1.07, 6.01, 1.94], [6.46, 9.26, 7.47], [8.87, 5.93, 1.48], [4.37, 5.36, 8.96], [6.93, 1.78, 5.49], [8.3, 7.37, 5.81], [0.67, 5.44, 9.56], [6.07, 6.79, 3.84], [3.73, 0.51, 10.37], [1.4, 0.17, 1.88], [3.59, 10.49, 7.17], [2.9, 7.05, 4.17], [9.92, 0.6, 10.32], [4.43, 8.42, 9.34], [7.52, 3.04, 2.34], [2.9, 7.62, 0.71], [5.08, 2.09, 8.23], [10.27, 2.92, 1.53], [7.29, 7.11, 9.32], [4.94, 6.99, 6.5], [4.11, 4.59, 3.23], [0.52, 4.29, 3.99]]}}, "density": {"method": "The volume that VASP's r²SCAN+rVV10 gave after the learned potential's quench.", "known_error": "It was 4% from the measured density (root mean square) in 45 oxide glasses and dense films.", "g_per_cm3": 5.28}, "thermal_conductivity": {"method": "Calculated by the harmonic theory of Allen and Feldman, in r²SCAN+rVV10 without spin, by our plane-wave PAW DFT code. That relaxed the cell's atoms again at its volume, to 0.003 eV/Å, and found its force constants by perturbation theory, at 500 eV and Γ. They were interpolated to 4×4×4 wavevectors, with the long-ranged forces of the Born charges. A mode's diffusivity sums its couplings to the others by the heat flux, and we gave that sum's delta function a Gaussian's standard deviation of 0.94 meV, which is four spacings of the lower half of the modes. The modes have Bose–Einstein statistics, and the structure is frozen at every temperature. Anharmonicity, the long free paths of sound waves, any electrons' heat and a film's interfaces are left out.", "known_error": "It usually reads low, and it failed its check on films. For about 55 bulk oxide glasses at room temperature, it gave a median 0.8 of the measured value, and 0.65 to 1.1 for eight in ten. About a quarter of those were measured as diffusivities, which we multiplied by our own heat capacities. For 19 oxide and nitride films the median was 0.8 too, but that range was 0.5 to 1.6, and it predicted the changes between one laboratory's films no better than assuming none. In–Zn and In–Ga–Zn oxides read 0.45 to 0.75, and no oxide of Hf or Zr could be checked. Other temperatures are nearly unchecked, and the cold values can be much lower still, as Si₃N₄'s was at 100 K.", "at_300_k_w_per_m_k": 0.717, "along_x_y_and_z_at_300_k_w_per_m_k": [0.65, 0.71, 0.789], "by_temperature_w_per_m_k": {"100 K": 0.445, "150 K": 0.561, "200 K": 0.634, "250 K": 0.683, "300 K": 0.717, "400 K": 0.758, "500 K": 0.781, "600 K": 0.795}}, "dielectric_response": {"method": "Perturbation theory in r²SCAN+rVV10 by our DFT code, on a shifted 2×2×2 mesh, with the ions' part from the harmonic modes at Γ. One soft mode can dominate that part in a cell.", "known_error": "These weren't themselves checked against measurements. In 356 oxide cells both constants were a median 2% above those of a method in VASP, whose static constant erred by about 25% against measured oxides. That one was 1.6 to 1.8 times too high for five of nine films with much La or Zr, and only 0.4 to 0.6 of the four highest measured constants, those of Nb₂O₅, SrTa₂O₆, LaLuO₃ and a bismuth borate.", "electronic_dielectric_constant": 3.82, "static_dielectric_constant": 11.0, "mean_born_charges_e": {"Ge": 3.3, "O": -1.94, "Zn": 2.15}}, "notes_on_the_results": {"remarks": ["One melt gave no relaxation. The relaxation stalled."]}, "run_times": ["r²SCAN+rVV10 relaxation, perturbation theory with a field and Allen–Feldman sums in our DFT code (102 atoms): 699 s on 16 vCPUs (AMD EPYC)."]}